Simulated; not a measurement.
{"formula": "BaPtAl3", "space_group": "I4mm", "property": "orbital make-up of the electronic states", "method": {"name": "r²SCAN, with Löwdin's projections of the states", "program": "our DFT code", "known_error": "In our tests on 61 crystals, our DFT code and VASP agreed within 0.05 eV on a centre and 1 point on a share nine times in ten, but another choice of orbitals often changes a share by 10 to 60% of itself, and typically moves a centre by 0.1 eV, or by 0.3 for an early metal's d and 0.7 for a metal's p."}, "notes": ["Our DFT code projects the states on free atoms' orbitals, made orthogonal by Löwdin's method, and our own script averages over energy, so counts and shares are approximate.", "A shell's centre is the mean energy of the middle 80% of its filled states, over all its element's atoms, and its marks are the means around their 10% and 90% points. Its count includes its share of the bonds, so a formally empty shell has one too.", "Energies are from the Fermi level, and states are counted down to −12 eV, or −17 for Ba 5p and Al 3p. A shell may have gaps between its marks, so its centre is a mean and needn't be a level. Weight in a distant band can pull a mark far out, and the centre too.", "Densities of states are of both spins, and are converged to about 5%, except beside narrow peaks and in dips. Those at the Fermi level are averaged over about 0.1 eV, so beside a steep edge they take in its tail.", "The rest of the states lies in shells that aren't named, such as most elements' outer s, or in no orbital, as between the atoms. Most metals' empty p shells aren't projected on, so their neighbours' counts and shares take in part of that weight.", "The empty d shell of Ba is projected on for the shares, and not for the counts.", "The d shell of Ba is wide enough to take in part of the neighbours' states, so its weight at the Fermi level can be too high.", "These states are calculated without spin–orbit coupling, which would split Ba 5p and Pt 5d."], "values": {"filled_shells": {"Ba 5p": {"electrons_per_atom": 5.9, "centre_eV": -13.06, "lower_mark_eV": -13.2, "upper_mark_eV": -11.4}, "Pt 5d": {"electrons_per_atom": 9.1, "centre_eV": -3.52, "lower_mark_eV": -4.7, "upper_mark_eV": -2.0}, "Al 3p": {"electrons_per_atom": 2.3, "centre_eV": -2.73, "lower_mark_eV": -7.4, "upper_mark_eV": -0.4}}, "states_at_the_fermi_level_per_eV_per_atom": 0.48, "mean_states_per_eV_per_atom_in_ranges_from_the_fermi_level": {"−1.5 to 0 eV": 0.54, "−0.3 to 0 eV": 0.49, "0 to 0.3 eV": 0.5, "0 to 1.5 eV": 0.35}, "shares_at_the_fermi_level_percent": {"Al 3p": 53, "Ba 5d": 24, "Pt 5d": 10, "the rest": 14}, "states_at_the_fermi_level_per_eV_per_atom_of_its_element": {"Ba 5d": 0.57, "Pt 5d": 0.24, "Al 3p": 0.42}}, "structure": {"cell": {"a": 4.485, "c": 11.039}, "sites": [["Ba", "2a", 0, 0, 0], ["Pt", "2a", 0, 0, 0.3664], ["Al", "2a", 0, 0, 0.6021], ["Al", "4b", 0, 0.5, 0.2534]], "relaxed_in": "r²SCAN", "starting_structure": "a calculated one from the Open Quantum Materials Database"}, "ground_state": {"method": "r²SCAN", "program": "our DFT code", "energy_above_hull_meV_per_atom": 98, "magnetic_order": "none"}, "notes_on_the_results": {"notes": ["Within 1.5 eV of the Fermi level the density of states, per eV and atom and averaged over about 0.1 eV, is highest (0.72) at −0.45 eV. It stays above half of that from −1.78 to +0.78 eV, which reaches beyond those 1.5 eV. Within 1.5 eV of the Fermi level it is lowest (0.21) at +1.30 eV."]}, "run_times": {"this_property": ["Our DFT code, r²SCAN single point with density of states, 2 runs (5 atoms, 9×9×9 k-mesh, 16×16×16 k-mesh for the density of states): 79 to 86 s each on 4 vCPUs (Intel Xeon).", "Of these, the runs added for the analysis of the shells (methods run: r²SCAN) used 5.3 vCPU-minutes.", "Of these, the runs added for the analysis of the Fermi level (methods run: r²SCAN) used 5.7 vCPU-minutes.", "A calculation may also rest on runs that weren't added for it."]}}